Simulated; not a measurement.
{"formula": "Ni2Pd4As3", "space_group": "Amm2", "property": "optical response and colour of a metal", "method": {"name": "r²SCAN", "program": "dft", "known_error": "In our tests on 21 metals, its reflectance near 633 nm missed the measured one by 4 percentage points in the median, but by 19 to 28 in copper, TiN and AuAl₂, and in an earlier test by 38 in VN."}, "notes": ["The spectrum is that of independent particles, without local fields or spin–orbit coupling. The free electrons' damping isn't calculated, but taken as 0.1 eV. The transitions between bands are smeared by 0.1 eV, and their lifetimes, which would smooth peaks and dips, are left out.", "A reflectance is a flat surface's at normal incidence, and the colour is that of its mirror reflection in daylight. They and ε are means over polarisations. The film is free-standing and has that mean ε, and the sunlight is AM1.5G. The sphere is far smaller than the wavelength, and a value for a range is a mean over photon energy.", "The lowest plasmon is taken as the first energy at which ε₁ rises through zero with an ε₂ under 2, or under 5 if that zero is sharp. The strongest peak of energy loss can lie far higher. Over 8 eV ε₁ often grazes zero, so the plasmon can be many eV wide, and another zero could have counted. Its energy hasn't been tested against measurement."], "values": {"unscreened_plasma_energy_of_free_electrons_eV": 3.97, "least_unscreened_plasma_energy_over_polarisations_eV": 3.77, "polarisation_of_plasmon_and_onset": "none, as they are those of the mean ε", "lowest_plasmon_eV": 16.79, "interband_onset_eV": null, "reflectance_percent": {"450 nm": 48, "550 nm": 51, "633 nm": 55, "650 nm": 56}, "permittivity_at_633_nm": {"ε1": -2.5, "ε2": 19}, "interband_ε2": {"0.5 eV": 59, "0.75 eV": 30, "1 eV": 25, "1.25 eV": 23, "1.5 eV": 22, "2 eV": 18, "3 eV": 12, "5 eV": 6.7}, "plasmonic_quality_−ε1/ε2_at_633_nm": 0.13, "colour_CIELAB": {"L*": 77, "a*": 1, "b*": 4, "C*": 4}, "sunlight_absorbed_by_an_opaque_piece_percent": 43, "daylight_through_a_10_nm_film_percent": 27, "width_of_hyperbolic_range_eV": 0.0, "absorption_of_a_small_sphere_in_water_um2_per_um3": {"400 to 700 nm": 17, "700 to 1350 nm": 6.0}, "mean_interband_ε2_from_800_to_2500_nm": 28}, "structure": {"cell": {"a": 3.74, "b": 10.634, "c": 6.528}, "sites": [["Ni", "4d", 0, 0.1265, 0], ["Pd", "2a", 0, 0, 0.3842], ["Pd", "2b", 0.5, 0, 0.7283], ["Pd", "4e", 0.5, 0.2061, 0.3299], ["As", "2b", 0.5, 0, 0.1117], ["As", "4d", 0, 0.1719, 0.6434]], "relaxed_in": "r²SCAN", "starting_structure": "a calculated one from the Materials Project"}, "ground_state": {"method": "r²SCAN", "program": "dft", "energy_above_hull_meV_per_atom": 32, "magnetic_order": "none"}, "notes_on_the_results": {"notes": ["The free electrons' plasma energy is 3.97 eV (3.8 along a, 4.1 along b and 4.0 along c). The mean ε₁ first rises through zero at 1.40 eV, but with an ε₂ of 23 that is too damped to count as a plasmon. The lowest zero that is sharp, or has little loss, is the plasmon at 16.79 eV.", "Up to 8 eV, the mean ε₂ of the transitions between bands has a local peak of 8.4 at 5.5 eV. It is already over 1 at 0.3 eV, the lowest energy that is looked at, so no onset is given. A clear window, in which it stays under 1 just above the plasmon, is looked for only where the plasmon lies under 5 eV.", "At 633 nm, depending on the polarisation, it reflects 50% along a, 59% along b and 57% along c, a contrast of 9 points.", "The absorption of a small sphere of it in water has no strong, clear peak between 0.5 and 5 eV, but rises to 54 μm² per μm³ by 5 eV. The sphere's plasmon needs ε₁ near −3.5 and a small ε₂.", "From 2.09 eV to 4.90 eV, ε₁ is negative for one polarisation and positive for another, and that is the widest of several such stretches. But to count as hyperbolic it has to be larger in size than ε₂ in both, and no such range is 0.05 eV wide. Within that stretch it comes nearest at 2.44 eV, where ε is 2.0 + 13i along a, −3.3 + 15i along b and −3.0 + 16i along c."]}, "run_times": {"this_property": ["r²SCAN single point with independent-particle optics (9 atoms, 448 k-points, 112-point k-mesh for the optics, 150 bands, k·p interpolation between the k-points): 98 s on 4 vCPUs (AMD EPYC)."]}}